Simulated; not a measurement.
{"formula": "CsN2F", "space_group": "C2/m", "property": "Bader charges", "method": {"name": "r²SCAN+rVV10, with Bader's analysis of the density", "program": "our DFT code", "known_error": "In our tests on over 100 crystals, our DFT code's and VASP's mean charges of an element differed by 0.01 e in the median, and by about 0.3 e at most, in perchlorates, where our DFT code's match a calculation with all the electrons."}, "notes": ["A Bader charge is not an oxidation state: in a salt it's usually smaller, and in an alloy it also counts how the atoms share the space.", "Our own script averages the atoms' charges, and gives any maximum of the density on a bond between two like atoms of a non-metal or metalloid to those atoms.", "The remaining notes are on the crystal's structure and ground state.", "The gap in r²SCAN+rVV10 is typically 20 to 30% too narrow, by our tests."], "structure": {"cell": {"a": 11.688, "b": 3.971, "c": 8.196, "beta": 91.74}, "sites": [["Cs", "2a", 0, 0, 0], ["Cs", "2c", 0, 0, 0.5], ["N", "4i", 0.2582, 0, 0.3144], ["N", "4i", 0.2741, 0, 0.1836], ["F", "4i", 0.4685, 0, 0.7486]], "relaxed_in": "r²SCAN+rVV10", "starting_structure": "a calculated one from the Alexandria database"}, "values": {"mean_charges_e": {"Cs": 0.9, "N": -0.01, "F": -0.89}, "mean_basin_volumes_Å3": {"Cs": 36.2, "N": 18.7, "F": 19.0}}, "ground_state": {"method": "r²SCAN+rVV10", "program": "our DFT code", "energy_above_hull_meV_per_atom": 76, "magnetic_order": "none"}, "notes_on_the_results": {"notes": ["The basins leave out 3% of the cell, where the density is under 0.001 electrons per bohr³.", "The remaining notes are on the crystal's structure and ground state.", "The crystal's relaxation began in space group P-1 with 8 atoms in the primitive cell, and ended within 0.03 Å of the higher symmetry of space group C2/m."]}, "run_times": {"this_property": ["Our DFT code, r²SCAN+rVV10 single point with Bader charges (8 atoms, 240 k-points): 12 s on 16 vCPUs (Intel Xeon)."]}}